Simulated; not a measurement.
{"formula": "Li7AsN4", "space_group": "P4_2/nmc", "property": "spin–orbit splittings at the band edges", "method": {"name": "r²SCAN with spin–orbit coupling", "program": "dft", "known_error": "In our tests on 11 semiconductors with no atom heavier than tellurium, r²SCAN's split-off energies were typically 5% under the measured ones (in Carrier and Wei, arXiv:cond-mat/0403409), while its gaps are usually too narrow, and its spin splittings have had only one test against measurement (Sakano et al., arXiv:1205.3005)."}, "notes": ["The bands, and so the gap, were made self-consistent with spin–orbit coupling, with no atom moved.", "The crystal has an inversion, which with time reversal keeps every level twofold, so no band's spins are split.", "The remaining notes are on the crystal's structure and ground state.", "The gap in r²SCAN is typically 20 to 30% too narrow, by our tests."], "values": {"r²SCAN_gap_without_the_coupling_eV": 3.42, "r²SCAN_gap_with_the_coupling_eV": 3.42, "valence_top_at": "Γ", "conduction_bottom_at": "Γ", "valence_spin_splitting_meV": 0, "valence_spin_splitting_coefficient_α_eV_Å": 0, "conduction_spin_splitting_meV": 0, "conduction_spin_splitting_coefficient_α_eV_Å": 0}, "structure": {"origin_choice": 2, "cell": {"a": 6.701, "c": 4.83}, "sites": [["Li", "2a", 0.75, 0.25, 0.75], ["Li", "4d", 0.25, 0.25, 0.1527], ["Li", "8f", 0.0136, 0.9864, 0.25], ["As", "2b", 0.75, 0.25, 0.25], ["N", "8g", 0.25, 0.5241, 0.9631]], "relaxed_in": "r²SCAN", "starting_structure": "a guess, made by putting other elements into another crystal's structure, and relaxing or resizing it with learned potentials"}, "ground_state": {"method": "r²SCAN", "program": "dft", "energy_above_hull_meV_per_atom": 0, "magnetic_order": "none"}, "notes_on_the_results": {"notes": ["Without the coupling, neither edge is a threefold level that lies clear of the other bands, so no split-off energy is given."]}, "run_times": {"this_property": ["r²SCAN+SOC single point with band energies (24 atoms, 48 k-points, with a search for the band edges over many further k-points): 5 s on 16 vCPUs (AMD EPYC)."]}}